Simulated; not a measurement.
{"formula": "Li2B4O7", "space_group": "I4_1cd", "property": "lattice thermal conductivity", "of": {"temperature_K": 600}, "method": {"name": "the phonons' Boltzmann equation with three-phonon, four-phonon and isotope scattering, and wave-like tunnelling between branches, on forces from r²SCAN", "program": "The DFT code, phono3py 4.13 and FourPhonon 1.3, with our own scripts for the force constants", "known_error": "In our test of r²SCAN near 300 K on 7 crystals with such strongly damped phonons, it was typically a factor of 1.4 from the measured value, and mostly too low."}, "notes": ["The conductivity is a mean over directions, for the perfect lattice as it is at 0 K, whether or not that survives to this temperature.", "The force constants were fitted to the forces in 36 randomly displaced supercells, with Born charges found by perturbation theory with r²SCAN.", "The strongest bonds set the cubic forces' share, which says little of a loosely held atom.", "The carriers' medians are weighted by the heat that each mode carries, and that of the free path needn't be the product of the other two. These medians follow whichever modes still carry the heat, so more scattering can raise them.", "Branches are counted from the lowest at each wavevector.", "The phonons' mesh has 150 wavevectors, and a listed mode's share of the heat is that of all its equivalent wavevectors together. The modes nearest Γ also stand for the longer waves that the mesh misses, so their shares, and those of the lowest frequencies, depend on the mesh. The four-phonon rates are sampled at random, so the lifetime and share of a mode that is scattered mostly that way can be far off.", "Tunnelling between branches is in the conductivity, and is left out of the shares of the heat and of the medians.", "An element's sites are numbered in the order in which the structure lists them.", "Wavevectors q are in the reciprocal axes of the conventional cell.", "The remaining notes are on the crystal's structure and ground state.", "The gap in r²SCAN is typically 20 to 30% too narrow, by our tests."], "caution": "Some of these results are doubtful; see the notes after them.", "structure": {"cell": {"a": 9.443, "c": 10.471}, "sites": [["Li", "16b", 0.1569, 0.1727, 0], ["B", "16b", 0.0521, 0.1128, 0.7409], ["B", "16b", 0.0853, 0.3317, 0.6093], ["O", "8a", 0, 0, 0.1613], ["O", "16b", 0.058, 0.3438, 0.089], ["O", "16b", 0.0689, 0.1778, 0.3134], ["O", "16b", 0.1362, 0.2193, 0.6753]], "relaxed_in": "r²SCAN", "starting_structure": "a measured one from the Crystallography Open Database"}, "values": {"conductivity_W_per_m_K": 2.2, "conductivity_by_axis_W_per_m_K": {"a": 2.4, "b": 2.4, "c": 1.6}, "isotopically_pure_conductivity_W_per_m_K": 2.2, "conductivity_in_100_nm_grains_W_per_m_K": 2.0, "conductivity_by_axis_within_one_100_nm_grain_W_per_m_K": {"a": 2.2, "b": 2.2, "c": 1.6}, "frequency_below_which_heat_is_carried_in_100_nm_grains_cm-1": {"50%": 70, "90%": 651}, "percent_of_heat_by_the_lowest_three_branches_in_100_nm_grains": 60, "lattice_thermal_diffusivity_mm2_per_s": 0.59, "isochoric_heat_capacity_MJ_per_m3_K": 3.68, "heat_carriers": {"median_free_path_nm": 7.0, "median_speed_km_per_s": 3.5, "median_lifetime_ps": 2.0, "percent_of_heat_capacity_that_carries_half_the_heat": 0.35}, "frequency_below_which_heat_is_carried_cm-1": {"50%": 67, "90%": 633}, "percent_of_heat_by_frequency_cm-1": {"0 to 100": 68, "100 to 200": 10, "200 to 300": 2, "300 to 400": 2, "400 to 500": 1, "500 to 600": 4, "600 to 700": 5, "700 to 800": 1, "800 to 900": 1, "over 900": 5}, "percent_of_heat_by_branch": {"1": 24, "2": 22, "3": 20, "4": 3, "5": 2, "6": 2, "7 to 156": 28}, "modes_that_carry_the_most_heat": [{"branch": 3, "at": "q = (1/5, 0, 0)", "equivalent_wavevectors": 4, "frequency_cm-1": 52, "speed_km_per_s": 7.0, "lifetime_ps": 5.6, "percent_of_heat": 9.5}, {"branch": 2, "at": "q = (1/5, 0, 0)", "equivalent_wavevectors": 4, "frequency_cm-1": 35, "speed_km_per_s": 4.8, "lifetime_ps": 10, "percent_of_heat": 8.2}, {"branch": 1, "at": "q = (1/5, 0, 0)", "equivalent_wavevectors": 4, "frequency_cm-1": 34, "speed_km_per_s": 4.7, "lifetime_ps": 8.2, "percent_of_heat": 6.2}, {"branch": 2, "at": "q = (1/5, 1/5, 0)", "equivalent_wavevectors": 4, "frequency_cm-1": 50, "speed_km_per_s": 4.5, "lifetime_ps": 6.0, "percent_of_heat": 3.8}, {"branch": 3, "at": "q = (1/5, 0, 1/3)", "equivalent_wavevectors": 8, "frequency_cm-1": 81, "speed_km_per_s": 5.5, "lifetime_ps": 1.3, "percent_of_heat": 3.4}, {"branch": 1, "at": "q = (1/5, 0, 1/3)", "equivalent_wavevectors": 8, "frequency_cm-1": 42, "speed_km_per_s": 3.1, "lifetime_ps": 4.0, "percent_of_heat": 3.3}, {"branch": 3, "at": "q = (1/5, 1/5, 0)", "equivalent_wavevectors": 4, "frequency_cm-1": 68, "speed_km_per_s": 5.8, "lifetime_ps": 2.9, "percent_of_heat": 3.0}, {"branch": 1, "at": "q = (1/5, 1/5, 1/3)", "equivalent_wavevectors": 8, "frequency_cm-1": 48, "speed_km_per_s": 3.3, "lifetime_ps": 3.5, "percent_of_heat": 2.7}], "heat_capacity_weighted_anharmonic_linewidth_percent_of_frequency": 7.5, "cubic_forces_at_classical_thermal_displacements_percent_of_harmonic": 16, "four_phonon_percent_of_heat_carrying_phonons_scattering": 16, "tunnelling_percent_of_conductivity": 54}, "ground_state": {"method": "r²SCAN", "program": "dft", "energy_above_hull_meV_per_atom": 1, "magnetic_order": "none"}, "notes_on_the_results": {"notes": ["The conductivity would be 10% higher without four-phonon scattering, and 1% higher in the relaxation-time approximation.", "Our own correction for the longest sound waves, which phono3py's mesh samples poorly, gives 8% of the conductivity.", "The grains' walls are taken to scatter every phonon. The conductivity in grains includes 1.2 W/(m K) of tunnelling, which was calculated again with the walls' scattering added to the modes' widths. The values by axis within one grain include tunnelling.", "Tunnelling isn't calculated again for the mean values without four-phonon scattering and with one isotope of each element, but is held at 1.2 W/(m K).", "By the fitted force constants, the lowest optical mode at Γ is 100 cm⁻¹, moving the atoms mostly along c, with 70% of its kinetic energy on O (30% on O3 and 15% on O2) and 28% on B (14% on B1 and 14% on B2); and the lowest mode of the waves that double the cell, at the zone-boundary point q = (0, 0, 1), is 43 cm⁻¹, with 74% of its kinetic energy on O (34% on O4 and 17% on O3) and 20% on B (10% on B2). A mode can be low because its atoms are heavy, so these shares needn't show which atom is held most loosely.", "At 600 K its phonons are strongly damped. Heat then also shifts their frequencies, which is left out, and can change the value by a third or more.", "A separate calculation of its harmonic spectrum, by frozen waves, found no imaginary mode at its own wavevectors.", "The remaining notes are on the crystal's structure and ground state.", "Learned potentials relaxed some other structures of this formula and put them higher, and DFT didn't calculate them, so one may still be lower."]}, "run_times": {"this_property": ["Drawing of randomly displaced supercells: 6 s on 4 vCPUs (AMD EPYC).", "r²SCAN single point, 40 runs: from 5 s (156 atoms, 2 k-points) to 69 s (260 atoms, 4 k-points) on 16 vCPUs, summing to 13 min.", "r²SCAN DFPT permittivity and Born charges with their ground state (52 atoms, 3×3×3 k-mesh, further k-points of its own for the field's response): 18 s on 16 vCPUs (Intel Xeon).", "phono3py and FourPhonon, phonon Boltzmann transport with three-phonon scattering and randomly sampled four-phonon processes, after a fit of force constants to given forces (52 atoms, 150 three-phonon q-points): 10 min on 16 vCPUs (AMD EPYC).", "Together these used 6.4 vCPU-hours."]}}